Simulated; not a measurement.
{"formula": "MgPd6As4", "space_group": "P-6m2", "property": "optical response and colour of a metal", "method": {"name": "r²SCAN", "program": "dft", "known_error": "In our tests on 21 metals, its reflectance near 633 nm missed the measured one by 4 percentage points in the median, but by 19 to 28 in copper, TiN and AuAl₂, and in an earlier test by 38 in VN."}, "notes": ["The spectrum is that of independent particles, without local fields or spin–orbit coupling. The free electrons' damping isn't calculated, but taken as 0.1 eV. The transitions between bands are smeared by 0.1 eV, and their lifetimes, which would smooth peaks and dips, are left out.", "A reflectance is a flat surface's at normal incidence, and the colour is that of its mirror reflection in daylight. They and ε are means over polarisations. The film is free-standing and has that mean ε, and the sunlight is AM1.5G. The sphere is far smaller than the wavelength, and a value for a range is a mean over photon energy.", "The lowest plasmon is taken as the first energy at which ε₁ rises through zero with an ε₂ under 2, or under 5 if that zero is sharp. The strongest peak of energy loss can lie far higher. Over 8 eV ε₁ often grazes zero, so the plasmon can be many eV wide, and another zero could have counted. Its energy hasn't been tested against measurement."], "structure": {"cell": {"a": 7.515, "c": 3.72}, "sites": [["Mg", "1a", 0, 0, 0], ["Pd", "3j", 0.5369, 0.4631, 0], ["Pd", "3k", 0.1925, 0.8075, 0.5], ["As", "1c", "1/3", "2/3", 0], ["As", "3k", 0.8191, 0.1809, 0.5]], "relaxed_in": "r²SCAN", "starting_structure": "a calculated one from the Alexandria database"}, "values": {"unscreened_plasma_energy_of_free_electrons_eV": 3.39, "least_unscreened_plasma_energy_over_polarisations_eV": 2.89, "polarisation_of_plasmon_and_onset": "along c", "lowest_plasmon_eV": 16.5, "interband_onset_eV": null, "reflectance_percent": {"450 nm": 43, "550 nm": 51, "633 nm": 55, "650 nm": 56}, "permittivity_at_633_nm": {"ε1": -4.9, "ε2": 16}, "interband_ε2": {"0.5 eV": 77, "0.75 eV": 65, "1 eV": 47, "1.25 eV": 34, "1.5 eV": 21, "2 eV": 15, "3 eV": 11, "5 eV": 8.1}, "plasmonic_quality_−ε1/ε2_at_633_nm": 0.3, "colour_CIELAB": {"L*": 77, "a*": 1, "b*": 8, "C*": 8}, "sunlight_absorbed_by_an_opaque_piece_percent": 41, "daylight_through_a_10_nm_film_percent": 32, "width_of_hyperbolic_range_eV": 0.0, "absorption_of_a_small_sphere_in_water_um2_per_um3": {"400 to 700 nm": 19, "700 to 1350 nm": 5.6}, "mean_interband_ε2_from_800_to_2500_nm": 48}, "ground_state": {"method": "r²SCAN", "program": "dft", "energy_above_hull_meV_per_atom": 53, "magnetic_order": "none"}, "notes_on_the_results": {"notes": ["The free electrons' plasma energy is 3.39 eV (2.9 across c and 4.2 along c). The plasmon is given for light polarised along c, where the crystal conducts best. That polarisation's ε₁ first rises through zero at 2.04 eV, but with an ε₂ of 8.4 that is too damped to count as a plasmon. The lowest zero that is sharp, or has little loss, is the plasmon at 16.50 eV.", "For light polarised along c, the ε₂ of the transitions between bands is already over 1 at 0.3 eV, the lowest energy that is looked at, so no onset is given. A clear window, in which it stays under 1 just above the plasmon, is looked for only where the plasmon lies under 5 eV.", "At 633 nm, by axis, ε is −6.7 + 20i across c and −1.4 + 9.3i along c. Depending on the polarisation, it reflects 61% across c and 44% along c, a contrast of 17 points.", "The absorption of a small sphere of it in water has no strong, clear peak between 0.5 and 5 eV, but rises to 63 μm² per μm³ by 5 eV. The sphere's plasmon needs ε₁ near −3.5 and a small ε₂.", "From 2.04 eV to 3.68 eV, ε₁ is negative for one polarisation and positive for another, and that is the widest of several such stretches. But to count as hyperbolic it has to be larger in size than ε₂ in both, and no such range is 0.05 eV wide. Within that stretch it comes nearest at 2.20 eV, where ε is −6.0 + 14i across c and 3.4 + 10i along c."]}, "run_times": {"this_property": ["r²SCAN single point with independent-particle optics (11 atoms, 432 k-points, 176 bands, k·p interpolation between the k-points): 2.8 min on 4 vCPUs (Intel Xeon)."]}}